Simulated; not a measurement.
{"formula": "Na2B8O13", "space_group": "P2_1/c", "property": "a calculation that gave no result", "of": "relaxed structure and ground state", "method": {"name": "r²SCAN", "program": "ABINIT 10.8.3", "in_general": "The crystal is relaxed with density functional theory in ABINIT, a plane-wave PAW code, using r²SCAN, a meta-GGA functional, with spin. DFT starts from a learned potential's guess (PET-MAD or PET-OMat) where that lies near the starting structure, and from the starting structure too where the guess goes far. A few collinear magnetic orders are tried wherever a moment survives, and the relaxation keeps the starting symmetry unless such an order lowers it. All this is at 0 K, for perfectly ordered crystals, without zero-point energy, spin–orbit coupling, a Hubbard U or long-range dispersion forces. ABINIT's PAW files are the JTH set, which was made with PBE."}, "notes": ["Its times may leave out other runs that it had begun."], "structure": {"relaxed_in": null, "starting_structure": "a measured one from the Crystallography Open Database", "before_relaxation": {"space_group": "P2_1/c", "cell": {"a": 8.429, "b": 17.796, "c": 6.542, "beta": 96.49}, "sites": [["Na", "4e", 0.0367, 0.1374, 0.4181], ["Na", "4e", 0.4234, 0.5994, 0.459], ["B", "4e", 0.0231, 0.6733, 0.5148], ["B", "4e", 0.1859, 0.0818, 0.9384], ["B", "4e", 0.199, 0.0115, 0.5938], ["B", "4e", 0.2327, 0.216, 0.9183], ["B", "4e", 0.2561, 0.5058, 0.7429], ["B", "4e", 0.2626, 0.7448, 0.9731], ["B", "4e", 0.3181, 0.6079, 0.9918], ["B", "4e", 0.4724, 0.2023, 0.4463], ["O", "4e", 0.0363, 0.1046, 0.0232], ["O", "4e", 0.0693, 0.2287, 0.9068], ["O", "4e", 0.1474, 0.0622, 0.7236], ["O", "4e", 0.171, 0.691, 0.4608], ["O", "4e", 0.1824, 0.0334, 0.3888], ["O", "4e", 0.2062, 0.6745, 0.969], ["O", "4e", 0.2563, 0.5578, 0.1435], ["O", "4e", 0.2702, 0.0218, 0.0526], ["O", "4e", 0.2964, 0.148, 0.9417], ["O", "4e", 0.3143, 0.2179, 0.403], ["O", "4e", 0.3257, 0.573, 0.7921], ["O", "4e", 0.4237, 0.7405, 0.4891], ["O", "4e", 0.4761, 0.6324, 0.0766]]}}, "notes_on_the_results": {"notes": ["Our own script stopped ABINIT's run of band energies, because its log had been silent for 30 minutes. But ABINIT logs only the first k-point of such a run, so it was probably still working. That is listed as an error, though the stop was ours."]}, "run_times": {"this_calculation": ["The learned potential PET-MAD, first guess at the structure, which DFT may not use (92 atoms): 47 s on 4 vCPUs (AMD EPYC).", "ABINIT, r²SCAN single point, 2 runs (92 atoms): 43 min (6 k-points, spin-polarised, light settings) and 61 min (24 k-points) on 16 vCPUs (AMD EPYC).", "The learned potential PET-OMat, finite-difference Hessian to precondition DFT's relaxation (92 atoms): 58 s on 4 vCPUs (AMD EPYC).", "ABINIT, r²SCAN relaxation (92 atoms, 6 k-points, 6 steps): 3.5 h on 16 vCPUs (AMD EPYC).", "ABINIT, r²SCAN single point with band energies, unfinished, 2 runs (92 atoms): 71 min (12 k-points) and 83 min (24 k-points) on 16 vCPUs (AMD EPYC).", "Together these used 125 vCPU-hours."]}}